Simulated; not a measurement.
{"formula": "CdZn3O4", "space_group": "Pmn2_1", "property": "point defect", "of": {"defect": "Li on Zn's site", "site": ["Zn", "4b", 0.2486, 0.3361, 0.5005]}, "method": {"name": "r²SCAN supercell at one k-point, searched from several starting structures in PBEsol, corrected for its size, and set against HSE06's band edges", "program": "VASP 6.6.1, with our DFT code for the band edges and the permittivity, and pydefect 0.10.1 for the correction", "known_error": "Twenty-four acceptors' levels were 0.26 eV from measured ones on average, and mostly too deep; formation energies were 0.5 eV off for Schottky and Frenkel pairs, nearly all in halides, and a like calculation of neutral oxygen vacancies was 0.8 eV off."}, "notes": ["Charges from +1 to −1 were calculated, in a supercell of 64 atoms whose images lie 10.3 Å apart. There, at one mean-value k-point, away from Γ, VASP relaxed eleven defect structures with PBEsol, and then, with r²SCAN, the best at each charge that the defect held. A relaxation stops, often at its first step in the second functional, once it is predicted to gain under 4 meV more in the first or 8 meV in the second, and that gain is counted. One that runs out of steps may have up to 50 meV left. The size correction (after Kumagai and Oba) uses a static permittivity of 9.7 to 10.6 by axis. Of two sites it is on the one that is lowest at a charge of −1, by 0.03 eV in PBEsol. Its other charges were started only there, and on another site its levels may differ.", "O₂ is taken as no richer than at 1000 K and 1 bar, and all else is at 0 K.", "Only the nearest neighbours are listed, so longer bonds may be left out.", "The remaining notes are on the crystal's structure and ground state.", "The gap of an oxide of Zn, Cd, In or tetravalent Sn in r²SCAN is often half the real one."], "caution": "The crystal's structure or ground state is in some doubt; see the notes after the results.", "structure": {"cell": {"a": 6.657, "b": 5.757, "c": 5.338}, "sites": [["Cd", "2a", 0, 0.1637, 0], ["Zn", "2a", 0, 0.8226, 0.4986], ["Zn", "4b", 0.2486, 0.3361, 0.5005], ["O", "2a", 0, 0.1585, 0.583], ["O", "2a", 0, 0.8025, 0.129], ["O", "4b", 0.2325, 0.6545, 0.6319]], "relaxed_in": "r²SCAN", "starting_structure": "a calculated one from the Alexandria database"}, "values": {"host_band_gap_eV": 1.99, "stable_charges": [0, -1], "transition_levels": [{"charges": "0/-1", "above_valence_band_eV": 0.14, "below_conduction_band_eV": 1.85, "kind": "shallow acceptor"}], "formation_energy_with_fermi_level_at_valence_band_top_eV": {"+1": 2.08, "0": 1.9, "-1": 2.04}, "formation_energy_with_fermi_level_in_mid_gap_eV": 1.04, "growth_for_these_energies": {"favours_the_defect": "most", "chemical_potentials_from_elements_at_0_K_eV": {"Li": -2.47, "Zn": -2.17}, "in_equilibrium_with": ["the phases into which the crystal would decompose, in its place", "O₂ gas at 1000 K and 1 bar", "solid ZnO from the Materials Project", "solid Li₁₀Zn₄O₉ from the Materials Project"]}}, "ground_state": {"method": "r²SCAN", "program": "our DFT code", "energy_above_hull_meV_per_atom": 25, "magnetic_order": "none"}, "notes_on_the_results": {"notes": ["Aligned by the mean electrostatic potential, HSE06's valence-band top lies 0.86 eV below r²SCAN's, and its conduction-band bottom 0.34 eV above r²SCAN's, whose gap is 0.78 eV with the supercell's settings. Unless it is said below, a deep level stays put while those edges move, so its depth changes by that edge's shift.", "The level (0/−1) is shallow: no deeper state of its hole was found by a search that began in PBEsol, and a hydrogen-like model with a calculated band mass of 1.1 free-electron masses binds it by roughly 0.14 eV. No positive state was found to be stable in the gap (though the crossing (+1/−1) lies only 0.02 eV inside the valence band).", "At a charge of −1, it has 4 O at 1.95 to 2.03 Å, where Zn had 4 O at 1.97 to 1.99 Å.", "At a charge of +1 it or the atoms near it can rearrange, but the best such structure that was found misses being stable by 0.18 eV where it comes nearest: it has 4 O at 1.84 to 1.98 Å, where Zn had 4 O at 1.97 to 1.99 Å, and lies 0.4 Å off the site, and one O atom has moved 1.1 Å off its site, and two O have formed a bond of 1.55 Å.", "These energies put the crystal 25 meV per atom above its competing phases of other formulas, which is within the functional's error, so it is taken as level with them, which narrows the chemical potentials' range or fixes them.", "The remaining notes are on the crystal's structure and ground state.", "Learned potentials relaxed some other structures of this formula and put them higher, and DFT didn't calculate them, so one may still be lower."]}, "run_times": {"this_property": ["Our DFT code, r²SCAN single point (16 atoms, 48 k-points): 13 s on 4 vCPUs (Intel Xeon).", "Our DFT code, HSE06 single point (16 atoms, 90 k-points): 2.0 min on 16 vCPUs (Intel Xeon).", "Our DFT code, r²SCAN single point with band energies (16 atoms, 108 k-points, bands at 4 k-points): 26 s on 4 vCPUs (Intel Xeon).", "Our DFT code, r²SCAN DFPT Γ-point phonons, permittivity and Born charges with their ground state (16 atoms, 200 k-points, 990-point k-mesh for the density and further k-points of its own for the field's response): 4.9 min on 16 vCPUs (AMD EPYC).", "pydefect, finite-size charge corrections, 10 runs: 2 s each on 4 vCPUs (AMD EPYC), summing to 20 s.", "Its runs, timed or not, include those on the perfect crystal, and any on an element, but not those behind its hull of competing phases."]}}